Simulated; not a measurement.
{"formula": "LiGeSe2", "space_group": "P-1", "property": "point defect", "of": {"defect": "Sb on Se's site", "site": ["Se", "2i", 0.2945, 0.7849, 0.3965]}, "method": {"name": "r²SCAN supercell at one k-point, searched from several starting structures in PBEsol, corrected for its size, and set against HSE06's band edges", "program": "VASP 6.6.1, with our DFT code for the band edges and the permittivity, and pydefect 0.10.1 for the correction", "known_error": "Twenty-four acceptors' levels were 0.26 eV from measured ones on average, and mostly too deep; formation energies were 0.5 eV off for Schottky and Frenkel pairs, nearly all in halides, and a like calculation of neutral oxygen vacancies was 0.8 eV off."}, "notes": ["Only the nearest neighbours are listed, so longer bonds may be left out.", "The remaining notes are on the crystal's structure and ground state.", "The gap in r²SCAN is typically 20 to 30% too narrow, by our tests."], "caution": "Some of these results are doubtful; see the notes after them.", "values": {"host_band_gap_eV": 2.06, "stable_charges": [0, -1], "further_charges_may_be_stable": true, "transition_levels": [{"charges": "0/-1", "above_valence_band_eV": 1.12, "below_conduction_band_eV": 0.94}], "formation_energy_with_fermi_level_at_valence_band_top_eV": {"0": 1.05, "-1": 2.17}, "formation_energy_with_fermi_level_in_mid_gap_eV": 1.05, "growth_for_these_energies": {"favours_the_defect": "most", "chemical_potentials_from_elements_at_0_K_eV": {"Sb": -0.01, "Se": -0.49}, "in_equilibrium_with": ["elemental Ge", "solid Li₄GeSe₄ (structure by analogy)", "solid GeSbSe (structure by analogy)"]}, "unpaired_electrons": {"0": 1, "-1": 0}, "capture_of_a_carrier": {"charge_before": -1, "captures": "hole", "zero_phonon_line_eV": 1.12, "relaxation_energy_eV": 0.35, "mean_phonon_energy_meV": 27, "huang_rhys_factor": 13.0, "classical_barrier_to_nonradiative_capture_eV": 0.43, "emission_peak_if_radiative_eV": 0.78, "emission_width_at_300_K_eV": 0.33}}, "structure": {"cell": {"a": 6.873, "b": 8.739, "c": 10.722, "alpha": 74.21, "beta": 76.09, "gamma": 68.93}, "sites": [["Li", "1a", 0, 0, 0], ["Li", "1f", 0.5, 0, 0.5], ["Li", "2i", 0.0093, 0.3525, 0.6913], ["Li", "2i", 0.4697, 0.3136, 0.176], ["Ge", "2i", 0.0405, 0.0275, 0.2948], ["Ge", "2i", 0.0521, 0.742, 0.5962], ["Ge", "2i", 0.0674, 0.616, 0.947], ["Se", "2i", 0.231, 0.3289, 0.4197], ["Se", "2i", 0.2391, 0.1417, 0.0957], ["Se", "2i", 0.2438, 0.0181, 0.7482], ["Se", "2i", 0.2605, 0.6643, 0.0712], ["Se", "2i", 0.2735, 0.5305, 0.7441], ["Se", "2i", 0.2945, 0.7849, 0.3965]], "relaxed_in": "r²SCAN", "starting_structure": "a measured one from the Crystallography Open Database"}, "ground_state": {"method": "r²SCAN", "program": "our DFT code", "energy_above_hull_meV_per_atom": 0, "magnetic_order": "none"}, "notes_on_the_results": {"notes": ["Charges from +1 to −1 were calculated, in a supercell of 72 atoms whose images lie 11.8 Å apart. There, at one mean-value k-point, away from Γ, VASP relaxed eleven defect structures with PBEsol, and then, with r²SCAN, the best at each charge that the defect held. A relaxation stops, often at its first step in the second functional, once it is predicted to gain under 4 meV more in the first or 8 meV in the second, and that gain is counted. One that runs out of steps may have up to 50 meV left. The size correction (after Kumagai and Oba) uses a static permittivity of 11 to 22 by axis. Of three sites it is on the one that is lowest at a charge of −1, by 1.02 and 1.12 eV in PBEsol. Its other charges were started only there, and on another site its levels may differ. Of the six sites that Se has, only three were calculated.", "Aligned by the mean electrostatic potential, HSE06's valence-band top lies 0.30 eV below r²SCAN's, and its conduction-band bottom 0.20 eV above r²SCAN's, whose gap is 1.56 eV with the supercell's settings. Unless it is said below, a deep level stays put while those edges move, so its depth changes by that edge's shift.", "It isn't clear whether one of its orbitals shifts with a band edge from r²SCAN to HSE06, which leaves its donor level (between 1.76 and 2.06 eV below the conduction-band bottom) unsettled.", "At a charge of −1, it has 2 Ge at 2.58 Å and 1 Li at 3.08 Å, where Se had 2 Ge at 2.40 Å and 1 Li at 3.25 Å, and lies 0.4 Å off the site. At a charge of 0, with one unpaired electron and 60% of the atoms' spin on one Sb, it has 2 Ge at 2.63 Å, where Se had 2 Ge at 2.40 Å, and lies 0.4 Å off the site.", "At a charge of −1 the defect can capture a hole from the valence-band top, which frees 1.12 eV. The atoms then move, by 3.0 amu^½ Å in mass-weighted distance, and give 0.35 eV to phonons, so the emission peaks at 0.78 eV. Of that relaxation, 0.16 eV is the correction for the cell's size, mostly for the ions' polarisation beyond it. The motion and its forces are only those within the cell. By the forces that set off that motion, the phonons' mean energy is 27 meV, and so the Huang–Rhys factor is 13. That makes the band 0.23 eV wide at half its height in the cold, and 0.33 eV at 300 K. The two states' parabolas cross 0.43 eV up, which is the classical barrier to capture without light. Any error in HSE06's gap passes into these energies. Stiff modes rule the phonons' mean energy, so the Huang–Rhys factor is a lower bound. The hole is taken from its band's edge, though by this method it first traps itself in this crystal, by 0.41 eV, which would lower the zero-phonon line by as much. In our tests in GaN, this method's emission peaks were 0.15 to 0.9 eV too low.", "These numbers aren't settled, and are only for information. With the Fermi level at the valence-band top, the formation energy came out at 1.35 eV at a charge of +1."]}, "run_times": {"this_property": ["Our DFT code, r²SCAN single point (24 atoms, 18 k-points): 18 s on 4 vCPUs (AMD EPYC).", "Our DFT code, HSE06 single point with band energies (24 atoms, 18 k-points, bands at 4 k-points): 3.5 min on 32 vCPUs (AMD EPYC).", "Our DFT code, r²SCAN single point with band energies (24 atoms, 48 k-points, bands at 4 k-points): 17 s on 16 vCPUs (AMD EPYC).", "Our DFT code, r²SCAN DFPT Γ-point phonons, permittivity and Born charges with their ground state (24 atoms, 30 k-points, further k-points of its own for the field's response): 5.2 min on 16 vCPUs (AMD EPYC).", "Our DFT code, r²SCAN DFPT Γ-point phonons with their ground state (24 atoms, 120 k-points): 8.8 min on 16 vCPUs (AMD EPYC).", "pydefect, finite-size charge corrections, 11 runs: 2 to 3 s each on 4 vCPUs (AMD EPYC), summing to 32 s.", "Its runs, timed or not, include those on the perfect crystal, and any on an element, but not those behind its hull of competing phases."]}}